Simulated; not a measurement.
{"formula": "Sr3Ca2LaTe6", "space_group": "C2/m", "property": "plasma frequency and Fermi velocity", "method": {"name": "r²SCAN+rVV10", "program": "Our DFT code and BoltzTraP2 26.3.1", "known_error": "In our tests on 28 metals, its plasma frequencies missed the measured ones by 13% in the median and were mostly too high, most of all in the magnets Fe and FeSn, at 1.7 and 2.6 times the measured."}, "notes": ["BoltzTraP2 interpolated the bands from 384 irreducible k-points. The sums over the Fermi surface are at 300 K, without spin–orbit coupling. The plasma frequency is Drude's, unscreened. All electrons are taken to have one mean free path λ, which isn't calculated. Correlations that make electrons heavier are left out."], "structure": {"cell": {"a": 20.112, "b": 4.593, "c": 9.24, "beta": 103.44}, "sites": [["Sr", "2a", 0, 0, 0], ["Sr", "4i", 0.3337, 0, 0.6691], ["Ca", "4i", 0.3321, 0, 0.164], ["La", "2c", 0, 0, 0.5], ["Te", "4i", 0.1654, 0, 0.591], ["Te", "4i", 0.1692, 0, 0.0759], ["Te", "4i", 0.4967, 0, 0.2512]], "relaxed_in": "r²SCAN+rVV10", "starting_structure": "a calculated one from the Alexandria database"}, "values": {"plasma_frequency_eV": 2.28, "rms_fermi_velocity_1e5_m_per_s": 5.44, "resistivity_times_mean_free_path_1e-16_ohm_m2": 52.8, "lowest_plasma_frequency_eV": 1.92, "highest_plasma_frequency_eV": 2.53, "resistivity_times_mean_free_path_along_best_axis_1e-16_ohm_m2": 45.5, "resistivity_times_mean_free_path_along_worst_axis_1e-16_ohm_m2": 71.5}, "ground_state": {"method": "r²SCAN+rVV10", "program": "our DFT code", "energy_above_hull_meV_per_atom": 28, "magnetic_order": "none"}, "repeats": [{"of": "a sum over the Fermi surface", "report": ["Fermi surface at 300 K, on the structure that our DFT code relaxed, by BoltzTraP2 on VASP's bands in r²SCAN+rVV10 without spin–orbit coupling.", "The plasma frequency is 2.53 eV along b, 2.36 at 2° from c and 1.93 at 2° from the normal to the bc plane, with a root mean square of 2.28. The root-mean-square velocity is 5.45 × 10⁵ m/s. On its own k-mesh and at 300 K, this sum has 0.23 states per eV and atom at the Fermi level.", "With one mean free path for all electrons, the resistivity times that path is 45.5 × 10⁻¹⁶ Ω m² along b, 47.9 at 2° from c and 71.4 at 2° from the normal to the bc plane, with a harmonic mean of 52.7.", "Each run chooses its own uniform k-mesh, which here has 1,440 points, so part of any difference from another run may be the mesh's."], "run_times": {"this_calculation": ["BoltzTraP2, band interpolation and Boltzmann transport, 3 runs (12 atoms, 2 bands): from 2 s (58 irreducible k-points) to 4 s (384 irreducible k-points) on 4 vCPUs (AMD EPYC), summing to 9 s."]}}], "notes_on_the_results": {"notes": ["The plasma frequency is 2.53 eV along b, 2.35 at 2° from c and 1.92 at 2° from the normal to the bc plane, with a root mean square of 2.28. On their own k-mesh, these sums have 0.23 states per eV and atom at the Fermi level.", "The resistivity times λ is 45.5 × 10⁻¹⁶ Ω m² along b, 47.9 at 2° from c and 71.5 at 2° from the normal to the bc plane, with a harmonic mean of 52.8.", "The remaining notes are on the crystal's structure and ground state.", "The ground state's Fermi level lies about 0.7 eV above a gap of about 1.5 eV, with 1 electron between them for every 12 atoms."]}, "run_times": {"this_property": ["Our DFT code, r²SCAN+rVV10 single point with band energies, 5 runs (12 atoms, 135 k-points): from 14 s (bands at 58 k-points) to 37 s (bands at 320 k-points) on 16 vCPUs (AMD EPYC), summing to 2.4 min.", "BoltzTraP2, band interpolation and Boltzmann transport, 3 runs (12 atoms): from 2 s (2 bands, 58 irreducible k-points) to 3 s (3 bands, 384 irreducible k-points) on 4 vCPUs (AMD EPYC), summing to 7 s.", "Together these used 39 vCPU-minutes."]}}